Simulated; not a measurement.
{"material": "Zn(0001) on Y₂O₃(110) (bixbyite structure)", "family": "metal films on oxides and halides", "design": {"metal": "Zn(0001)", "substrate": "Y2O3(110)"}, "interface": "Zn(0001) on Y₂O₃(110) (bixbyite structure)", "metal_structure": "hcp", "model": "A clean film on a clean face, at 0 K. It is strained to a common cell with at least six of its atoms to a layer, and never to a smaller one or a multiple of that, even where the two lattices match, so it usually meets the face at many different sites. The work of adhesion is the work to part them, or twice the metal's surface energy if that is less. The contact angle follows from it by the Young–Dupré equation.", "method": "r²SCAN+rVV10 with PAW at 450 eV, in the DFT code. The learned potential PET-MAD searched for the face's reconstruction and the film's placing, and DFT relaxed the lowest that it found, with the ceramic's lower half held and the film's outer layers rigid. There is no dipole correction. Each material's crystal and surface energy, and an insulator's band edges, were calculated once beforehand, and aren't among this design's timed runs.", "check_against_measurements": {"summary": "The work of adhesion was compared with published wetting, mostly read at second hand (Harding 1970, Ogino 1973, Li 1992, Gladkikh 2015, and others). Nearly all is of liquid drops, whose works were divided by 0.78, the median ratio of the liquids' measured tensions to the calculated surface energies. On 46 pairs, changes were 0.73 J/m² off, against 0.84 for predicting none, but changes of substrate alone were no better than predicting none, and Fe, Co and Ni on silica came out about 1 J/m² too low. So the least change is supported only for a change of metal. A single contact angle, fitted to all pairs, does better, at 0.60. Pairs that reacted in the laboratory were left out, though some are allowed here, such as Ti on MgO. The angle was not scored, and the height and the barrier are unchecked. Three pairs that were found later, on Y₂O₃ and BaTiO₃, were missed by 0.4 to 0.6 J/m², and leave those figures nearly as they are. Only 16 of the listed crystals were compared, so the rest are unchecked, as are films of Sb, Bi and compounds.", "properties": {"work of adhesion": {"bar": "missed, with an error in a change of 0.73 J/m² where at most 0.45 was allowed, and 73% of signs right where 80% were needed", "least_change_taken_as_resolved": "0.8 J/m²"}}, "failed": {"a work of adhesion's change between two substrates": "an error in a change of 0.68 J/m², against a bar of 0.45 and 0.60 for predicting no change"}}, "warnings": ["To fit the cell, the film is strained by over 7% in one direction, far more than a thick film would hold. The work to part is that strained film's, while the metal's surface energy, which sets the contact angle and caps the work of adhesion, is the unstrained one."], "work_of_adhesion_J_per_m2": 1.08, "work_to_part_J_per_m2": 1.08, "work_to_part_before_sides_relax_J_per_m2": 1.56, "work_to_part_by_PET_MAD_J_per_m2": 0.96, "given_back_as_sides_relax_J_per_m2": {"film": 0.31, "ceramic": 0.17}, "contact_angle_degrees": 30, "metal_surface_energy_J_per_m2": 0.58, "ceramic_surface_energy_mean_of_both_faces_J_per_m2": 1.51, "first_layer_above_highest_ceramic_atom_angstrom": 2.48, "first_layer_to_nearest_ceramic_atom": {"Zn–O": {"least_angstrom": 1.97, "mean_angstrom": 3.1, "film_atoms": 14, "film_atoms_near_the_least": 4, "near_means_within_angstrom": 0.35}, "Zn–Y": {"least_angstrom": 3.07, "mean_angstrom": 3.34, "film_atoms": 14, "film_atoms_near_the_least": 10, "near_means_within_angstrom": 0.35}}, "in_the_top_angstrom_of_a_cell_of_the_bare_face": "6 O and 4 Y", "area_angstrom2": 79.2, "film_principal_strains": [0.0316, -0.0758], "angle_as_laid_between_film_shortest_in_plane_bond_and_face_shortest_repeat_degrees": 14.4, "k_mesh": [3, 3, 1], "electron_barrier_with_HSE06_edges_eV": 2.13, "ceramic_HSE06_gap_on_its_mesh_eV": 5.69, "barrier_range_over_the_middle_atoms_eV": 0.28, "barrier_definition": "The bulk's HSE06 conduction edge, lined up on the electrostatic potential at the slab's middle atoms, less the slab's r²SCAN+rVV10 Fermi level. The range is the span of those atoms' line-ups. That span is between single sites of a thin, relaxed slab, and isn't the mean's error. In 173 test designs the innermost atoms alone moved the mean by at most about 0.25 eV.", "bulk_HSE06_and_r2SCAN_edges_seconds_on_16_CPUs": 275, "structure_relaxed_by_PET_MAD": {"cell_angstrom": [[-3.055, 8.641, 0.0], [-9.165, 0.0, 0.0], [0.0, 0.0, 34.475]], "elements": ["O", "Y", "O", "O", "Y", "Y", "O", "O", "Y", "O", "Y", "O", "O", "O", "Y", "Y", "O", "O", "O", "Y", "O", "Y", "O", "O", "Y", "Y", "O", "O", "Y", "O", "Y", "O", "O", "O", "Y", "Y", "O", "O", "O", "Y", "O", "Y", "O", "O", "Y", "Y", "O", "O", "Y", "O", "Y", "O", "O", "O", "Y", "Y", "O", "O", "O", "Y", "O", "Y", "O", "O", "Y", "Y", "O", "O", "Y", "O", "Y", "O", "O", "O", "Y", "Y", "O", "O", "O", "Y", "Zn", "Zn", "Zn", "Zn", "Zn", "Zn", "Zn", "Zn", "Zn", "Zn", "Zn", "Zn", "Zn", "Zn", "Zn", "Zn", "Zn", "Zn", "Zn", "Zn", "Zn", "Zn", "Zn", "Zn", "Zn", "Zn", "Zn", "Zn", "Zn", "Zn", "Zn", "Zn", "Zn", "Zn", "Zn", "Zn", "Zn", "Zn", "Zn", "Zn", "Zn", "Zn", "Zn", "Zn", "Zn", "Zn", "Zn", "Zn", "Zn", "Zn", "Zn", "Zn", "Zn", "Zn", "Zn", "Zn"], "positions_angstrom": [[-3.92, 4.39, 5.5], [-7.374, 8.434, 5.7], [-6.876, 6.312, 5.565], [-9.703, 2.736, 5.732], [-4.6, 6.423, 5.876], [-7.662, 2.129, 5.909], [-5.504, 1.663, 5.784], [-2.401, 6.682, 6.081], [-1.822, 4.477, 6.059], [-5.33, 8.624, 6.123], [-4.784, 3.307, 7.224], [-8.303, 0.817, 7.447], [-8.297, 7.821, 7.514], [-7.094, 3.423, 7.501], [-7.466, 5.655, 7.609], [-1.335, 1.385, 7.526], [-9.658, 5.267, 7.75], [-5.146, 5.54, 7.792], [-2.595, 3.245, 7.749], [-10.524, 7.386, 7.859], [-2.322, 0.101, 9.156], [-7.428, 2.013, 9.287], [-5.114, 2.201, 9.238], [-2.597, 6.333, 9.424], [-4.58, 0.002, 9.524], [-1.542, 4.313, 9.504], [-9.64, 2.306, 9.548], [-7.107, 6.431, 9.734], [-4.792, 6.62, 9.734], [-9.907, 8.563, 9.817], [-1.72, 1.218, 11.097], [-9.642, 5.394, 11.198], [-7.105, 3.055, 11.22], [-2.582, 3.374, 11.29], [-10.891, 7.281, 11.364], [-4.781, 2.96, 11.364], [-5.115, 5.175, 11.445], [-3.914, 0.801, 11.519], [-3.914, 7.835, 11.528], [-7.44, 5.26, 11.606], [-6.966, 0.013, 12.948], [-10.503, 4.179, 12.99], [-0.72, 1.92, 13.023], [-6.842, 6.797, 13.176], [-7.637, 2.168, 13.26], [-4.58, 6.479, 13.224], [-2.326, 6.161, 13.337], [-5.377, 2.392, 13.491], [-4.769, 0.141, 13.496], [-8.321, 4.318, 13.59], [-10.884, 7.716, 14.876], [-5.274, 5.121, 14.961], [-2.216, 3.51, 14.963], [-4.053, 7.791, 15.028], [-1.321, 1.354, 15.115], [-7.46, 5.692, 15.118], [-3.535, 0.942, 15.242], [-8.14, 1.301, 15.345], [-8.689, 7.577, 15.312], [-4.391, 3.094, 15.34], [-8.442, 4.436, 16.754], [-4.429, 6.345, 16.726], [-11.231, 6.495, 16.726], [-5.611, 2.049, 16.984], [-1.532, 4.311, 16.964], [-7.638, 8.645, 17.066], [-6.625, 6.629, 17.104], [-0.974, 2.128, 17.245], [-7.801, 2.331, 17.334], [-3.767, 4.243, 17.342], [-7.905, 5.584, 18.611], [-3.505, 1.138, 18.721], [-4.036, 7.488, 18.539], [-8.819, 7.687, 18.737], [-4.691, 2.983, 18.796], [-11.005, 7.239, 18.793], [-8.221, 0.873, 18.963], [-10.128, 5.11, 18.996], [-6.718, 3.777, 19.013], [-1.358, 0.865, 18.98], [-10.855, 7.1, 21.894], [-13.279, 8.336, 21.938], [-15.775, 9.559, 21.196], [-6.285, 7.01, 21.302], [-8.663, 8.16, 20.71], [-11.053, 9.579, 20.95], [-13.619, 10.864, 21.819], [-15.908, 12.062, 21.819], [-8.919, 10.683, 21.857], [-11.32, 11.9, 21.949], [-13.64, 13.246, 20.834], [-13.152, 5.856, 21.191], [-9.289, 13.113, 21.011], [-8.476, 5.793, 21.959], [-9.672, 6.573, 24.318], [-12.051, 7.712, 24.332], [-14.561, 8.992, 24.256], [-14.24, 6.558, 23.704], [-7.536, 7.805, 23.511], [-9.939, 8.996, 23.595], [-12.311, 10.2, 24.018], [-14.723, 11.508, 24.272], [-7.761, 10.185, 24.251], [-10.102, 11.429, 24.33], [-12.507, 12.719, 24.167], [-11.792, 5.26, 23.526], [-17.08, 12.755, 24.17], [-7.213, 5.344, 24.245], [-11.142, 6.665, 26.604], [-13.543, 7.899, 26.604], [-15.943, 9.134, 26.604], [-6.56, 6.665, 26.604], [-8.96, 7.899, 26.604], [-11.36, 9.134, 26.604], [-13.761, 10.368, 26.604], [-16.161, 11.603, 26.604], [-9.178, 10.368, 26.604], [-11.579, 11.603, 26.604], [-13.979, 12.837, 26.604], [-13.324, 5.43, 26.604], [-9.396, 12.837, 26.604], [-8.742, 5.43, 26.604], [-9.615, 6.665, 28.975], [-12.015, 7.899, 28.975], [-14.416, 9.134, 28.975], [-14.197, 6.665, 28.975], [-7.433, 7.899, 28.975], [-9.833, 9.134, 28.975], [-12.233, 10.368, 28.975], [-14.634, 11.602, 28.975], [-7.651, 10.368, 28.975], [-10.051, 11.602, 28.975], [-12.452, 12.837, 28.975], [-11.797, 5.43, 28.975], [-17.034, 12.837, 28.975], [-7.214, 5.43, 28.975]]}, "structure_relaxed_by_DFT": {"cell_angstrom": [[-3.055, 8.641, 0.0], [-9.165, 0.0, 0.0], [0.0, 0.0, 34.475]], "elements": ["O", "Y", "O", "O", "Y", "Y", "O", "O", "Y", "O", "Y", "O", "O", "O", "Y", "Y", "O", "O", "O", "Y", "O", "Y", "O", "O", "Y", "Y", "O", "O", "Y", "O", "Y", "O", "O", "O", "Y", "Y", "O", "O", "O", "Y", "O", "Y", "O", "O", "Y", "Y", "O", "O", "Y", "O", "Y", "O", "O", "O", "Y", "Y", "O", "O", "O", "Y", "O", "Y", "O", "O", "Y", "Y", "O", "O", "Y", "O", "Y", "O", "O", "O", "Y", "Y", "O", "O", "O", "Y", "Zn", "Zn", "Zn", "Zn", "Zn", "Zn", "Zn", "Zn", "Zn", "Zn", "Zn", "Zn", "Zn", "Zn", "Zn", "Zn", "Zn", "Zn", "Zn", "Zn", "Zn", "Zn", "Zn", "Zn", "Zn", "Zn", "Zn", "Zn", "Zn", "Zn", "Zn", "Zn", "Zn", "Zn", "Zn", "Zn", "Zn", "Zn", "Zn", "Zn", "Zn", "Zn", "Zn", "Zn", "Zn", "Zn", "Zn", "Zn", "Zn", "Zn", "Zn", "Zn", "Zn", "Zn", "Zn", "Zn"], "positions_angstrom": [[-3.92, 4.39, 5.5], [-7.374, 8.434, 5.7], [-6.876, 6.312, 5.565], [-9.703, 2.736, 5.732], [-4.6, 6.423, 5.876], [-7.662, 2.129, 5.909], [-5.504, 1.663, 5.784], [-2.401, 6.682, 6.081], [-1.822, 4.477, 6.059], [-5.33, 8.624, 6.123], [-4.784, 3.307, 7.224], [-8.303, 0.817, 7.447], [-8.297, 7.821, 7.514], [-7.094, 3.423, 7.501], [-7.466, 5.655, 7.609], [-1.335, 1.385, 7.526], [-9.658, 5.267, 7.75], [-5.146, 5.54, 7.792], [-2.595, 3.245, 7.749], [-10.524, 7.386, 7.859], [-2.322, 0.101, 9.156], [-7.428, 2.013, 9.287], [-5.114, 2.201, 9.238], [-2.597, 6.333, 9.424], [-4.58, 0.002, 9.524], [-1.542, 4.313, 9.504], [-9.64, 2.306, 9.548], [-7.107, 6.431, 9.734], [-4.792, 6.62, 9.734], [-9.907, 8.563, 9.817], [-1.72, 1.218, 11.097], [-9.642, 5.394, 11.198], [-7.105, 3.055, 11.22], [-2.582, 3.374, 11.29], [-10.891, 7.281, 11.364], [-4.781, 2.96, 11.364], [-5.115, 5.175, 11.445], [-3.914, 0.801, 11.519], [-3.914, 7.835, 11.528], [-7.44, 5.26, 11.606], [-6.981, 0.023, 12.92], [-10.502, 4.18, 12.987], [-0.724, 1.922, 13.012], [-6.844, 6.802, 13.152], [-7.643, 2.171, 13.26], [-4.584, 6.486, 13.225], [-2.329, 6.162, 13.32], [-5.384, 2.396, 13.473], [-4.782, 0.143, 13.481], [-8.321, 4.321, 13.573], [-10.897, 7.727, 14.854], [-5.272, 5.122, 14.936], [-2.214, 3.514, 14.944], [-4.061, 7.799, 15.009], [-1.322, 1.365, 15.121], [-7.457, 5.701, 15.1], [-3.537, 0.949, 15.179], [-8.15, 1.304, 15.321], [-8.703, 7.572, 15.258], [-4.391, 3.097, 15.326], [-8.447, 4.465, 16.721], [-4.43, 6.351, 16.716], [-11.235, 6.511, 16.689], [-5.634, 2.059, 16.928], [-1.536, 4.323, 16.947], [-7.638, 8.655, 17.004], [-6.625, 6.644, 17.053], [-0.951, 2.156, 17.228], [-7.81, 2.362, 17.315], [-3.77, 4.248, 17.318], [-7.9, 5.609, 18.578], [-3.449, 1.186, 18.475], [-4.028, 7.518, 18.5], [-8.79, 7.727, 18.714], [-4.677, 2.946, 18.749], [-10.992, 7.275, 18.75], [-8.217, 0.888, 18.919], [-10.12, 5.151, 18.944], [-6.692, 3.82, 18.96], [-1.385, 0.883, 18.982], [-10.802, 7.16, 21.874], [-13.187, 8.386, 21.921], [-15.71, 9.532, 21.728], [-6.241, 7.041, 21.36], [-8.554, 8.272, 20.656], [-11.005, 9.629, 20.904], [-13.512, 10.93, 21.78], [-15.846, 12.106, 21.705], [-8.904, 10.718, 21.802], [-11.255, 11.998, 21.828], [-13.627, 13.315, 20.802], [-13.1, 5.919, 21.231], [-9.199, 13.152, 20.951], [-8.492, 5.894, 21.872], [-9.655, 6.539, 24.214], [-12.031, 7.736, 24.228], [-14.491, 9.001, 24.162], [-14.208, 6.54, 23.851], [-7.482, 7.743, 23.736], [-9.886, 8.986, 23.703], [-12.262, 10.219, 24.027], [-14.695, 11.5, 24.161], [-7.711, 10.195, 24.14], [-10.072, 11.428, 24.193], [-12.508, 12.713, 24.014], [-11.81, 5.29, 23.609], [-17.06, 12.72, 24.044], [-7.193, 5.276, 24.067], [-11.133, 6.628, 26.469], [-13.534, 7.863, 26.469], [-15.934, 9.097, 26.469], [-6.551, 6.628, 26.469], [-8.951, 7.863, 26.469], [-11.352, 9.097, 26.469], [-13.752, 10.332, 26.469], [-16.152, 11.566, 26.469], [-9.169, 10.332, 26.469], [-11.57, 11.566, 26.469], [-13.97, 12.801, 26.469], [-13.316, 5.394, 26.469], [-9.388, 12.801, 26.469], [-8.733, 5.394, 26.469], [-9.606, 6.628, 28.84], [-12.006, 7.863, 28.84], [-14.407, 9.097, 28.84], [-14.188, 6.628, 28.84], [-7.424, 7.863, 28.84], [-9.824, 9.097, 28.84], [-12.224, 10.332, 28.84], [-14.625, 11.566, 28.84], [-7.642, 10.332, 28.84], [-10.042, 11.566, 28.84], [-12.443, 12.801, 28.84], [-11.788, 5.394, 28.84], [-17.025, 12.801, 28.84], [-7.205, 5.394, 28.84]]}, "run_times": ["search of a film's placings with PET-MAD (136 atoms): 215 s on 16 vCPUs (AMD EPYC).", "r²SCAN+rVV10 relaxation of a slab, 5 runs (56 to 136 atoms): 67 to 637 s each on 16 vCPUs (AMD EPYC, Intel Xeon).", "r²SCAN+rVV10 levels of a slab (136 atoms): 89 s on 16 vCPUs (AMD EPYC)."]}